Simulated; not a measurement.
{"formula": "RuIrO4", "space_group": "Cmmm", "property": "magnetic moments under pressure", "method": {"name": "r²SCAN, from cells of slightly less and more volume with the shape and atoms relaxed, at 0 K", "program": "dft", "known_error": "In our tests of r²SCAN on three strongly magnetic metals, the net moment's fall with pressure was within 12% of the measured one in two of them, but three times too small in YFe₂, and in 29 crystals whose d ln m/d ln V was 1 or more, another meta-GGA found no magnetic order in half, and typically differed by a factor of two in the rest."}, "notes": ["The values leave out spin–orbit coupling.", "The remaining notes are on the crystal's structure and ground state.", "Without a U, r²SCAN can turn an insulating oxide or halide with moments into a metal.", "The magnetic orders were compared without spin–orbit coupling, which is strong on Ru, and can change which is lowest.", "r²SCAN can give a metal moments that are too large, or that the real one lacks, and can choose the wrong order."], "values": {"log_moment_slope_with_log_volume": 3.8, "hydrostatic_bulk_modulus_GPa": 279}, "structure": {"cell": {"a": 6.344, "b": 6.348, "c": 3.137}, "sites": [["Ru", "2a", 0, 0, 0], ["Ir", "2c", 0.5, 0, 0.5], ["O", "4g", 0.307, 0, 0], ["O", "4j", 0, 0.1919, 0.5]], "relaxed_in": "r²SCAN", "starting_structure": "a calculated one from the Open Quantum Materials Database"}, "ground_state": {"method": "r²SCAN", "program": "dft", "energy_above_hull_meV_per_atom": 0, "magnetic_order": "antiferromagnetic"}, "notes_on_the_results": {"notes": ["With 2% less and more volume (steps of 0.02 in ln V), and the shape and atoms relaxed, in the same magnetic order, the pressure changes by +5.84 and −5.31 GPa, which is a bulk modulus of 279 GPa. Each 1% of volume changes a by 0.42%, b by 0.40% and c by 0.18%.", "The integral of the spin density's size, which is 0.14 μB per atom, changes by −7.68% when squeezed and by +7.54% when stretched, so d ln m/d ln V is 3.80.", "The remaining notes are on the crystal's structure and ground state.", "The crystal's relaxation began in space group P2/m with 6 atoms in the primitive cell, and ended within 0.03 Å of the higher symmetry of space group Cmmm."]}, "run_times": {"this_property": ["r²SCAN relaxation in a fixed cell, 7 runs (12 atoms, 672 k-points, spin-polarised): from 28 s to 47 s (both of those: 3 steps) on 16 vCPUs (AMD EPYC), summing to 4.0 min."]}}